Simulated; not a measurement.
{"film": "Mo5Si3", "face": "Mo₅Si₃(110)", "precursor": "MoCl4", "co_reactants": ["SiH4"], "about": "A calculated cycle of thermal atomic layer deposition (ALD), in growth on one face of the film itself, so it says nothing of nucleation on another material. Its values are calculated, and use a measurement only where they say so. The precursor and the process may never have been tried, and volatility wasn't calculated. * marks an adsorbed species, (g) a gas and (s) a solid. Formulas show which atoms are joined, and no multiple bonds.", "caveat": "In rev-vdW-DF2's tests of this slab with Cl, CO and an adatom, a finer k-mesh than the energies' moved an energy of adsorption by up to 0.01 eV (0.7%), a wider cell (where the site was the same) by 0.010 eV (0.5%), and more held layers by 0.11 eV (5.8%), where the percentages are of those energies' mean size.", "series": ["Thermal ALD on Mo₅Si₃(110) with SiH4, in which the metal's precursor changes", "Thermal ALD on Mo₅Si₃(110) from MoCl4, in which the co-reactant changes", "Thermal ALD from MoCl4 and SiH4, in which the film or its face changes"], "conditions": "MoCl4 at 10 Pa for 2 s, then SiH4 at 100 Pa for 10 s, each followed by 5 s in vacuum. Single MoCl4 units are in equilibrium with larger molecules, which are taken to land as such units with no barrier.", "method": {"slab": "The slab was cut from the crystal at rev-vdW-DF2's lattice (a = 9.661, c = 4.905 Å), and is 6.8 Å thick, with its lowest 39% of atoms held and Si outermost. In rev-vdW-DF2 it had the lowest surface energy of 18 endings of 3 low-index faces that aren't polar, each in its smallest cell, at chemical potentials midway between those of the film's equilibria with its two neighbouring solids.", "dft": "Plane-wave PAW DFT in our DFT code. Each adsorbed fragment and each step was calculated alone on a slab about 11 to 14 Å wide. Learned potentials proposed poses and paths, and rev-vdW-DF2 gave the structures and the adsorbates' harmonic vibrations. r²SCAN+rVV10, optB88-vdW and RPBE are single points on those. optB88-vdW is close kin to rev-vdW-DF2, so their agreement shows little. RPBE has no dispersion, and can leave a molecule unbound on those structures, which acts as a false barrier to its landing, so its kinetics means little for bulky precursors.", "network": "The steps were listed by rule: the loss of each ligand, the scissions of small fragments, chosen transfers of H and of ligands, and the ways to volatile products. A step outside that list may be faster. A metal complex or silane that any of our cycles doses is taken only in the pose in which it lands, even where a step makes it on the face. Some have a form that is lower by 0.2 to about 2 eV, so such a step can be far too slow.", "rates": "Harmonic transition-state theory, on the adsorbates' own modes less a saddle's lowest, with those under 50 cm⁻¹ raised to that, and ideal gases with their full entropy. There's no tunnelling, and equivalent paths count once. Diffusion and a molecule's landing in its adsorbed state are assumed to have no barrier. An atom joins or leaves a solid, with no barrier, as a bare adatom. On a flat face a lone one usually lies well above the solid, so the last ligand may leave more easily at a real step or island. A metal atom can also do so with one of the face's O, as at a kink, and in a further run with one halogen. Either can give etching, which may or may not be real. Where DFT's layers of a compound film's own elements, or of Al or Zn, gather into islands, atoms also pass straight between those and the solids, which can speed etching as well as growth, though a step's values are a lone adatom's. Other atoms first have to leave theirs.", "simulation": "Our own mean-field rate equations, with 15 sites a nm² and nothing fitted to measurements, ran from the clean face for up to 100 cycles. Residues can go on building up for thousands, so even a growth that isn't marked as still changing may later fall, or stop. By-products never return, one with a metal, Si or B but no C or H leaves no faster than its vapour pressure in that functional allows (where it isn't also a reactant, and the calculated solids and 100 Pa of O2 can make it up; RPBE's is often many powers of ten above the others', and can give false etching), and the face keeps its structure. In a cycle, residues stay on top and block the face, and a solid that their chemical potentials favour is only noted. The precursor was also run by itself, on the steps that all its cycles on this face share, and once more with its metal's carbides, nitrides, oxides and phosphides free to grow and one atomic layer of the film within reach. Any carbon of its own can also become graphite, with no barrier, in a third such run, and in no other. In those three its own O, and its N except on a nitride, are crowded as its other fragments are. No other solid has a surface of its own, so the model can miss the growth of an oxide that ends a real window. The cycles ended sooner only where they repeated exactly, or were very slow to integrate. Any others are marked as still changing if their deposit varied by over 5% plus 0.005 atoms a nm² in the last 30, unless they swing. A swing's mean can depend on the time steps. The metal and each calculated compound of the film's two elements can grow, with no barrier to nucleation or to mixing, though a bare metal atom reaches a compound only through its pure solid, and one atomic layer of the earlier film can react in each cycle, or in the whole of a reactant's run by itself. Many windows rest on that depth. Si or B that nothing takes up stays adsorbed, so its dose limits itself by assumption. Bare foreign adatoms that are under 1e-20 a site name no solid, unless the face also holds islands of them, or bare carbon chains.", "crowding": "A fragment's binding weakens as in DFT's layers of it, or of one with the same two or more atoms other than H, and steeply beyond the densest, which a small cell can make too sharp for a large ligand. Any other, and NH3, is raised by the layer's spreading pressure times its van der Waals footprint, and if it's volatile by at most its binding. Any attraction in DFT's layers is left out, unless single atoms gather into islands. A gas with a calculated vapour pressure counts as volatile above 1e-4 Pa, a sharp switch that can itself start or stop the growth. Only this cycle's own layers lend their curves, so another cycle on this face may crowd the same fragment differently. A molecule that may lie on top of the layer takes almost no room, so one that evaporates slowly can pile up past a layer. A metal complex's saddle is raised as its reactants are, and any other by the mean of its two sides. There are no hydrogen bonds between unlike species, so NH3 and H2O are hindered too much. In 5678 of our rev-vdW-DF2 calculations of a fragment or a saddle in a layer of another, made after this rule was chosen, the mean rise was 0.52 eV, and 0.80 eV by this rule, whose mean error was 0.50 eV (77% of the rises' mean size). 40% of those layers were of O, CO, Cl or F, and 75% on pure metals. A full layer can jam, since a step's products need their whole size in it, which can give a false lack of growth. Growth can be very sensitive to those sizes: making one residue 7% smaller cut one cycle's a hundredfold, and giving fragments that differ only in H their own sizes, in place of one, moved some onsets by over 200 K, in several functionals alike. The model also assumes that H crowds only H, that bare metal atoms crowd only each other, that a co-reactant's own O, N, halogen, Si, B, Al or Zn species crowd only each other (but for O beside a halide or oxide precursor), and that all the rest crowd each other. In DFT's layers those groups do crowd each other. The assumption stands in for a real layer's defects and for reactions on top of it, so the groups' amounts can add up to more than a real face holds. One further run has a single group."}, "checks_against_measurements": ["This model missed our pass mark against published processes (70% of each outcome right, and temperatures within 50 K, better than guessing their median and 75% in order). So did an earlier version, whose cases guided its changes. It ran at its own doses, on flat faces, and is fitted to no case, but wasn't built blind to any. Growth counted, self-limited or not, at any temperature that the paper tried, unless one foreign solid stayed favoured. The figures are rev-vdW-DF2's. Its new cases are too few for a pass. Of 6 processes that grew the metal, it grew it in 3, but all of those are just old cases with one more dose. In 6 that grew an oxide or a nitride, it grew no metal, but nothing else either. For 7 precursors, its temperatures of decomposition were a mean 219 K from the published ones (42% of the absolute temperature; +162 K with its sign), or 120 K (23%; +40 K) if their carbon can become graphite, against 85 K for guessing their median. Many of the published ones are only upper bounds, and one is disputed. On the old cases, which are no test of the changes, it grew the metal in 19 of the 24 that did (RPBE in 4, and rev-vdW-DF2 in 2 if every adsorbate crowds every other), and wrongly in 3 of the 11 that didn't. It was off by 78 K (16%; +58 K) in 18 lowest reported temperatures of growth, against 47 K for guessing, and by 267 K (50%; +255 K) in 8 of decomposition, or 126 K (24%; +37 K) with graphite, against 86 K. Temperatures outside 50 to 650 °C count as those ends, and without graphite 9 of the 15 precursors didn't decompose below 650 °C. Most of the processes that grew the metal burn the ligands of Ru, Rh or Ir, and none confirms the model's growth from a chloride, or of a silicide or an aluminide.", "The model also missed our pass mark on published processes for Co, Cu, Ni, Pt, W and four nitrides, with no silicide or aluminide among them. They were listed beforehand, but the model was then changed after runs on closely related cycles, and a few weren't calculated. In rev-vdW-DF2 it grew the metal in 13 of 15 that did (7 if every adsorbate crowds every other, and 4 in RPBE), though two of those were only a Cu precursor's own decomposition. The count stayed at 13 until more of nitrogen's steps were added, which made it 14, but that came after these results had been seen, so the gain is no test. It grew the metal in just 2 of 12 more that had been set aside as poorer tests. It grew a conducting nitride in 2 of 10 that did, and only from 450 °C. Of 28 that gave an oxide, another nitride or nothing, it wrongly grew the conductor in 11 (4 with that crowding), and nothing in 14. With O₂ or O₃ as the only co-reactant, all 12 processes of Co, Cu, Ni and W really gave oxides, but it gave the metal in 7. It was off by a mean 122 K (23% of the absolute temperature; +89 K with its sign) in 11 lowest reported temperatures of growth, most of all on the nitrides, against 79 K for guessing their median. In 11 temperatures of decomposition, many only bounds and none on Cu or Ni, it was off by 264 K (51%; +264 K), or 135 K (26%; +84 K) with graphite, against 66 K. Those figures count as 650 °C the 2 that didn't grow below that, and the 7 that didn't decompose (1 with graphite).", "Against the tabulated enthalpies of 26 whole reactions of 12 precursors (halides, carbonyls and RuO₄), for each molecule of precursor, the mean absolute error was 1.57 eV (47% of the mean size) in rev-vdW-DF2, 1.59 (47%) in r²SCAN+rVV10, 1.94 (57%) in optB88-vdW and 1.76 (52%) in RPBE. Every one was too far uphill in every method, so the methods' spread doesn't show this error. VASP repeated three of them in all but RPBE, and was a further 0.05 to 0.36 eV uphill (2% to 13% of the error). In rev-vdW-DF2, 93 differences between them of over 0.3 eV (5.1 on average) were 15% off, and 95% had the right sign. So rev-vdW-DF2 missed our pass mark (0.5 eV and 15%). For 3 that burn two precursors' ligands, the mean absolute error was 5.53 eV (8.9% of the mean size) in rev-vdW-DF2, 4.46 (7.1%) in r²SCAN+rVV10, 5.67 (9.1%) in optB88-vdW and 4.88 (7.8%) in RPBE. So rev-vdW-DF2 missed our pass mark (the same).", "Against 15 barriers of small molecules on Ru, Rh, Ir and NiAl, derived from measurements (three are those of functionals that match molecular beams, one of them RPBE), the mean absolute error was 0.41 eV (46% of the mean size) in rev-vdW-DF2, 0.50 (55%) in r²SCAN+rVV10, 0.35 (39%) in optB88-vdW and 0.16 (18%) in RPBE. On average rev-vdW-DF2 put the 7 from the gas 0.56 eV (77%) too low, the 5 splittings on the surface 0.29 eV (31%) too low and the 3 recombinations 0.28 eV (22%) too high. In rev-vdW-DF2, 29 differences between them of over 0.2 eV (0.87 on average) were 58% off, and 86% had the right sign. So rev-vdW-DF2 missed our pass mark (0.2 eV and 25%, with differences under 50% off and 85% right in sign). RPBE met it. Trends between faces are barely tested. No measured case had a halogen, a precursor or a large ligand, or was on Mo or a silicide.", "Against 9 binding energies of H, O and small molecules on Ru, Rh and Ir, derived from measurements, the mean absolute error was 0.33 eV (29% of the mean size) in rev-vdW-DF2, 0.49 (43%) in r²SCAN+rVV10, 0.33 (29%) in optB88-vdW and 0.29 (25%) in RPBE. In rev-vdW-DF2, all of them were too strong. RPBE's error is mostly that of NH₃ and two alkanes, which it binds too weakly or not at all. In rev-vdW-DF2, 7 differences between them of over 0.2 eV (0.61 on average) were 25% off, and 100% had the right sign. So rev-vdW-DF2 missed our pass mark (0.2 eV and 25%, with differences under 50% off and 85% right in sign). Trends between faces are barely tested. No measured case had a halogen, a precursor or a large ligand, or was on Mo or a compound."], "this_network": {"fragments": 25, "steps": {"with a saddle": 29, "with an estimated top": 4, "dropped, since a fragment of theirs falls apart by itself": 1}, "layers": 7}, "how_steps_are_given": "Each functional's list is the reaction energy and the barrier (electronic, in eV), and log10 of the rate constant per second at 200, 300 and 400 °C. All are for the bare face, and count from reactants that lie apart, so crowding changes them. A rate is the constant times each reactant's coverage, and a landing's is for one site at its dose's pressure. The bonds and the prefactor are rev-vdW-DF2's, and the prefactor goes with the electronic barrier at 300 °C. The lists of fastest steps rank only scissions, chosen transfers and desorption, and not additions or most other reverse steps, which may be faster.", "cycle": {"simulation": "rev-vdW-DF2's at 375 °C", "outcome": "self-limited growth, off the film's composition", "its last cycle's balance for each Mo atom, to two figures, without traces but with side reactions, which an endless supply of gas can make huge": "1.2 MoCl4(g) + 4.1 SiH4(g) → MoSi2(s) + 0.2 MoCl3(g) + 0.34 SiH2Cl2(g) + 1.8 SiCl2(g) + 7.9 H2(g)", "route": "One closed route along that cycle's net flows, for one unit of MoSi2. Others run beside it, so its net reaction needn't be the balance.", "net": {"reaction": "MoCl4(g) + 4 SiH4(g) → MoSi2(s) + 2 SiCl2(g) + 8 H2(g)", "electronic energy, and free energy at 200, 300 and 400 °C with each gas at 1 bar, in eV": {"rev-vdW-DF2": [-1.74, -4.66, -5.2, -5.76], "r²SCAN+rVV10": [-0.84, -3.75, -4.3, -4.85], "optB88-vdW": [-1.08, -4.0, -4.54, -5.1], "RPBE": [-0.87, -3.79, -4.33, -4.89]}, "agreement": "The functionals agree on the sign at 300 °C, where they differ by up to 0.90 eV, or 20% of its mean size.", "by_other_methods": {"about": "Enthalpy at 298 K, partly from measurement. The gases and the solid's free atoms are in each method, in Gaussians, with rev-vdW-DF2's vibrations. The atoms condense by their elements' measured enthalpies of sublimation (CRC Handbook, 2000), and a compound forms from its elements in rev-vdW-DF2. It has no spin–orbit coupling, whose lowering of a heavy atom would put deposition further downhill. No rate or simulation uses it. Against the tabulated enthalpies of 12 reductions of gaseous halides and oxides by H₂, the mean absolute error was 0.46 eV (20% of the mean size) in ωB97M-V, 0.55 (23%) in ωB97M(2) and 0.35 (15%) in CCSD(T). So ωB97M-V missed our pass mark (0.5 eV and 15%). On the 26 reactions by which the slabs' methods were checked, the mean absolute error was 0.72 eV (21% of the mean size) in ωB97M-V, 0.85 (25%) in ωB97M(2) and 0.32 (9.4%) in CCSD(T). On the 3 that burn ligands, the mean absolute error was 1.68 eV (2.7% of the mean size) in ωB97M-V, 1.68 (2.7%) in ωB97M(2) and 0.32 (2.1%) in CCSD(T) (on the 1 that gave a value). No scored case had Rh or Ir.", "enthalpy_at_25_°C_eV": {"CCSD(T)": -2.68, "ωB97M-V": -2.59, "ωB97M(2)": -2.21}}}, "doses": [{"dose": "MoCl4", "sum": "MoCl4(g) + 4 Si* → MoSi2(s) + 2 SiCl2(g)", "steps": [{"step": "MoCl4(g) → MoCl4*", "rev-vdW-DF2": [-3.63, 0.0, 3.7, 3.7, 3.6], "r²SCAN+rVV10": [-3.53, 0.0, 3.7, 3.7, 3.6], "optB88-vdW": [-3.48, 0.0, 3.7, 3.7, 3.6], "RPBE": [-1.77, 0.0, 3.7, 3.7, 3.6]}, {"step": "MoCl4* → MoCl3* + Cl*, with no saddle by assumption", "note": "Many starts of MoCl4* fell apart as they relaxed on the learned potential PET-MAD, so the simulation lets it split and rejoin with no saddle, beside any path that has one. DFT didn't test that.", "reaction_energy_eV": {"rev-vdW-DF2": -1.36, "r²SCAN+rVV10": -1.41, "optB88-vdW": -1.38, "RPBE": -1.33}}, {"step": "MoCl3* → MoCl2* + Cl*", "rev-vdW-DF2": [-0.23, 0.62, 5.7, 6.8, 7.6], "r²SCAN+rVV10": [-0.28, 0.63, 5.5, 6.7, 7.5], "optB88-vdW": [-0.21, 0.65, 5.3, 6.5, 7.4], "RPBE": [-0.06, 0.66, 5.2, 6.4, 7.3], "bonds_at_the_saddle": "Mo–Cl 3.94 Å", "log10_prefactor": 12.3}, {"step": "MoCl2* → MoCl* + Cl*", "rev-vdW-DF2": [0.26, 1.24, 0.5, 2.8, 4.4], "r²SCAN+rVV10": [0.31, 1.38, -1.1, 1.5, 3.3], "optB88-vdW": [0.2, 1.19, 1.0, 3.2, 4.7], "RPBE": [-0.13, 0.89, 4.2, 5.9, 7.0], "bonds_at_the_saddle": "Mo–Cl 3.25 Å", "log10_prefactor": 13.7}, {"step": "MoCl* → Mo* + Cl*", "rev-vdW-DF2": [0.59, 1.43, -3.2, -0.5, 1.4], "r²SCAN+rVV10": [0.63, 1.49, -3.7, -1.0, 1.0], "optB88-vdW": [0.61, 1.47, -3.5, -0.8, 1.1], "RPBE": [0.8, 1.59, -4.8, -1.8, 0.2], "bonds_at_the_saddle": "Mo–Cl 3.58 Å", "log10_prefactor": 12.1}, {"step": "Cl* + Si* → SiCl*", "times": "2", "rev-vdW-DF2": [0.14, 1.08, 1.7, 3.7, 5.1], "r²SCAN+rVV10": [0.13, 1.22, 0.1, 2.4, 4.0], "optB88-vdW": [0.09, 1.03, 2.2, 4.1, 5.4], "RPBE": [-0.01, 0.91, 3.4, 5.1, 6.3], "bonds_at_the_saddle": "Si–Cl 2.17 Å", "log10_prefactor": 13.1}, {"step": "SiCl* + Cl* → SiCl2*", "times": "2", "rev-vdW-DF2": [0.33, 1.11, 1.0, 3.1, 4.5], "r²SCAN+rVV10": [0.36, 1.24, -0.3, 1.9, 3.6], "optB88-vdW": [0.3, 1.1, 1.1, 3.2, 4.6], "RPBE": [0.22, 1.1, 1.1, 3.1, 4.6], "bonds_at_the_saddle": "Si–Cl 3.04 Å", "log10_prefactor": 12.8}, {"step": "SiCl2* → SiCl2(g)", "times": "2", "rev-vdW-DF2": [2.56, 2.56, -9.5, -5.0, -1.8], "r²SCAN+rVV10": [2.89, 2.89, -12.9, -7.8, -4.2], "optB88-vdW": [2.55, 2.55, -9.4, -4.9, -1.7], "RPBE": [1.82, 1.82, -1.6, 1.6, 3.8], "log10_prefactor": 17.6}, {"step": "Mo* → Mo(s)", "reaction_energy_eV": {"rev-vdW-DF2": -1.62, "r²SCAN+rVV10": -1.6, "optB88-vdW": -1.6, "RPBE": -1.41}}, {"step": "1/2 Mo(s) + Si* → 1/2 MoSi2(s)", "times": "2", "reaction_energy_eV": {"rev-vdW-DF2": -0.9, "r²SCAN+rVV10": -0.98, "optB88-vdW": -0.83, "RPBE": -0.88}}]}, {"dose": "SiH4", "sum": "4 SiH4(g) → 8 H2(g) + 4 Si*", "steps": [{"step": "SiH4(g) → SiH4*", "times": "4", "rev-vdW-DF2": [-1.12, 0.0, 5.2, 5.1, 5.1], "r²SCAN+rVV10": [-1.26, 0.0, 5.2, 5.1, 5.1], "optB88-vdW": [-1.0, 0.0, 5.2, 5.1, 5.1], "RPBE": [-0.52, 0.0, 5.2, 5.1, 5.1]}, {"step": "SiH4* → SiH3* + H*, with no saddle by assumption", "times": "4", "note": "Many starts of SiH4* fell apart as they relaxed on the learned potential PET-MAD, so the simulation lets it split and rejoin with no saddle, beside any path that has one. DFT didn't test that.", "reaction_energy_eV": {"rev-vdW-DF2": -0.72, "r²SCAN+rVV10": -0.73, "optB88-vdW": -0.76, "RPBE": -0.71}}, {"step": "SiH3* → SiH2* + H*", "times": "4", "rev-vdW-DF2": [0.0, 0.61, 6.9, 7.9, 8.7], "r²SCAN+rVV10": [0.0, 0.59, 7.1, 8.1, 8.8], "optB88-vdW": [0.0, 0.64, 6.5, 7.6, 8.4], "RPBE": [0.01, 0.56, 7.4, 8.3, 9.0], "bonds_at_the_saddle": "Si–H 1.83 Å", "log10_prefactor": 13.3}, {"step": "SiH2* → SiH* + H*", "times": "4", "rev-vdW-DF2": [-0.3, 0.32, 9.5, 10.0, 10.4], "r²SCAN+rVV10": [-0.38, 0.19, 10.9, 11.2, 11.4], "optB88-vdW": [-0.24, 0.39, 8.8, 9.4, 9.9], "RPBE": [-0.25, 0.24, 10.3, 10.7, 10.9], "bonds_at_the_saddle": "Si–H 1.88 Å", "log10_prefactor": 12.8}, {"step": "SiH* → Si* + H*", "times": "4", "rev-vdW-DF2": [0.0, 0.35, 9.8, 10.4, 10.8], "r²SCAN+rVV10": [0.0, 0.4, 9.2, 9.9, 10.4], "optB88-vdW": [0.08, 0.36, 9.7, 10.3, 10.7], "RPBE": [-0.04, 0.26, 10.7, 11.2, 11.5], "bonds_at_the_saddle": "Si–H 2.01 Å", "log10_prefactor": 13.5}, {"step": "2 H* → H2*", "times": "8", "note": "Its top is the highest of several saddles.", "rev-vdW-DF2": [1.01, 1.18, 2.1, 4.3, 6.0], "r²SCAN+rVV10": [1.17, 1.29, 0.9, 3.4, 5.2], "optB88-vdW": [0.96, 1.14, 2.5, 4.7, 6.3], "RPBE": [0.86, 1.11, 2.8, 5.0, 6.5], "bonds_at_the_saddle": "H–H 0.76 Å", "log10_prefactor": 14.8}, {"step": "H2* → H2(g)", "times": "8", "rev-vdW-DF2": [0.06, 0.06, 11.4, 11.4, 11.3], "r²SCAN+rVV10": [0.05, 0.05, 11.5, 11.4, 11.4], "optB88-vdW": [0.07, 0.07, 11.3, 11.2, 11.2], "RPBE": [-0.01, 0.0, 12.2, 12.0, 11.8], "log10_prefactor": 11.9}]}]}, "competing_reactions": {"fastest_steps_of_each_reactant_and_ligand": {"MoCl4*": [{"step": "MoCl4* → MoCl3* + Cl*", "rev-vdW-DF2": [-1.36, 0.02, 12.4, 12.5, 12.5], "r²SCAN+rVV10": [-1.41, 0.02, 12.4, 12.5, 12.5], "optB88-vdW": [-1.38, 0.01, 12.6, 12.6, 12.6], "RPBE": [-1.33, 0.01, 12.6, 12.6, 12.7], "bonds_at_the_saddle": "Mo–Cl 2.82 Å", "log10_prefactor": 12.7}, {"step": "MoCl4* + Si* → MoCl3* + SiCl*", "rev-vdW-DF2": [-1.21, 0.79, 5.0, 6.5, 7.5], "r²SCAN+rVV10": [-1.28, 0.94, 3.4, 5.1, 6.4], "optB88-vdW": [-1.3, 0.62, 6.8, 7.9, 8.7], "RPBE": [-1.35, 0.74, 5.5, 6.9, 7.9], "bonds_at_the_saddle": "Mo–Cl 2.60 Å, Cl–Si 2.46 Å", "log10_prefactor": 13.4}, {"step": "MoCl4* + SiH3* → MoCl3* + SiH3Cl*", "rev-vdW-DF2": [-0.49, 1.38, -1.2, 1.3, 3.1], "r²SCAN+rVV10": [-0.57, 1.35, -0.9, 1.6, 3.3], "optB88-vdW": [-0.44, 1.35, -0.9, 1.6, 3.3], "RPBE": [-0.62, 1.28, -0.1, 2.2, 3.8], "bonds_at_the_saddle": "Mo–Cl 2.53 Å, Cl–Si 2.51 Å", "log10_prefactor": 13.5}, {"step": "MoCl4* → MoCl4(g)", "rev-vdW-DF2": [3.63, 3.63, -19.1, -12.5, -7.9], "r²SCAN+rVV10": [3.53, 3.53, -18.0, -11.6, -7.2], "optB88-vdW": [3.48, 3.48, -17.5, -11.2, -6.8], "RPBE": [1.77, 1.77, 0.8, 3.9, 6.0], "log10_prefactor": 19.4}], "SiH4*": [{"step": "SiH4* → SiH3* + H*, with no saddle by assumption", "values": "as above"}, {"step": "SiH4* → SiH3* + H*", "note": "Its top isn't a converged saddle, but is held where a learned potential's was.", "rev-vdW-DF2": [-0.72, 0.2, 10.9, 11.3, 11.6], "r²SCAN+rVV10": [-0.73, 0.23, 10.6, 11.1, 11.4], "optB88-vdW": [-0.76, 0.16, 11.4, 11.7, 11.9], "RPBE": [-0.71, 0.22, 10.7, 11.1, 11.4], "log10_prefactor": 13.1}, {"step": "SiH4* → SiH4(g)", "rev-vdW-DF2": [1.12, 1.12, 4.3, 6.3, 7.6], "r²SCAN+rVV10": [1.26, 1.26, 2.8, 5.1, 6.6], "optB88-vdW": [1.0, 1.0, 5.6, 7.3, 8.5], "RPBE": [0.52, 0.52, 10.7, 11.6, 12.2], "log10_prefactor": 16.1}]}, "the_precursor_alone": {"about": "One dose and purge of the precursor on the clean face at 400 °C, in rev-vdW-DF2's simulation.", "gases_given_off_less_taken_up_per_nm2": {"MoCl4(g)": -4.2, "MoCl3(g)": 1.1, "SiCl2(g)": 0.72, "SiCl4(g)": 0.0061}, "left_on_each_nm2": {"MoCl3*": 3.0, "SiCl2*": 1.3, "Cl*": 0.086}, "doubt": "For its gases to leave at 400 °C, the model's crowding has to weaken their binding: MoCl3's by at least 2.2 eV. On a real face they may stay, or react in another way.", "one_of_its_routes": "3/8 Mo5Si3(s) + MoCl4(g) → 5/8 Mo3Si(s) + MoCl3* + 1/2 SiCl2*", "steps": [{"step": "MoCl4(g) → MoCl4*", "values": "as above"}, {"step": "MoCl4* → MoCl3* + Cl*, with no saddle by assumption", "values": "as above"}, {"step": "3/4 Mo5Si3(s) → 5/4 Mo3Si(s) + Si*", "times": "1/2", "reaction_energy_eV": {"rev-vdW-DF2": 0.93, "r²SCAN+rVV10": 1.01, "optB88-vdW": 0.9, "RPBE": 0.94}}, {"step": "Cl* + Si* → SiCl*", "times": "1/2", "values": "as above"}, {"step": "SiCl* + Cl* → SiCl2*", "times": "1/2", "values": "as above"}]}, "by_thermodynamics": {"about": "Each reactant's most favourable overall reaction by itself or with the film, whatever its rate, among the calculated solids and this network's gases, by rev-vdW-DF2's free energy at 300 °C.", "MoCl4": {"reaction": "Mo5Si3(s) + MoCl4(g) → 2 Mo3Si(s) + SiCl4(g)", "electronic energy, and free energy at 200, 300 and 400 °C with each gas at 1 bar, in eV": {"rev-vdW-DF2": [-1.92, -1.68, -1.63, -1.58], "r²SCAN+rVV10": [-1.75, -1.51, -1.46, -1.41], "optB88-vdW": [-1.85, -1.61, -1.56, -1.51], "RPBE": [-1.47, -1.22, -1.18, -1.13]}, "agreement": "The functionals agree on the sign at 300 °C, where they differ by up to 0.45 eV, or 31% of its mean size."}, "SiH4": {"reaction": "1/7 Mo5Si3(s) + SiH4(g) → 5/7 MoSi2(s) + 2 H2(g)", "electronic energy, and free energy at 200, 300 and 400 °C with each gas at 1 bar, in eV": {"rev-vdW-DF2": [-0.77, -1.26, -1.35, -1.44], "r²SCAN+rVV10": [-0.77, -1.25, -1.34, -1.44], "optB88-vdW": [-0.55, -1.04, -1.13, -1.22], "RPBE": [-0.56, -1.04, -1.13, -1.23]}, "agreement": "The functionals agree on the sign at 300 °C, where they differ by up to 0.22 eV, or 18% of its mean size."}}, "decomposition_in_the_gas": {"method": "Single points in Gaussian bases in our DFT code, on PBE0-D3(BJ) structures, for the single steps that a search with the learned potential OrbMol-v2 found likeliest. Saddles have transition-state theory's rates, and bonds that break without one a ceiling, from rejoining at every collision. The rates are for 10 Pa of the vapour in 100 Pa of N2, and are forward ones alone, so less is lost where the products rejoin. Surfaces, chains and routes of several steps aren't counted, and can be far faster. Against 5 measured rates of silanes' and aluminium alkyls' eliminations at high pressure, the rates were off by a mean factor of 18.1 in ωB97M-V, 19.8 in PBE0-D3(BJ) and 86.0 in r²SCAN-D4. As free-energy barriers, in ωB97M-V, 8 differences between them of over 0.2 eV (0.68 on average) were 29% off, and 100% had the right sign. So ωB97M-V missed our pass mark (tenfold, with differences under 50% off and 85% right in sign). No transition metal's rate was checked, nor the slowing at low pressure. These rates aren't in the simulation.", "MoCl4": {"fastest_at_400_°C": "MoCl4 → MoCl3 + Cl", "log10 of a ceiling on the calculated channels' forward rate per second at 200, 300 and 400 °C": {"ωB97M-V": [-19.1, -13.3, -9.4], "PBE0-D3(BJ)": [-20.2, -14.2, -10.2], "r²SCAN-D4": [-22.6, -16.1, -11.7], "ωB97M(2)": [-20.0, -14.1, -10.0], "CCSD(T)": [-18.8, -13.1, -9.2]}}, "SiH4": {"fastest_at_400_°C": "SiH4 → SiH2 + H2", "doubts": ["This molecule is one of the check's. At 837 °C and high pressure, ωB97M-V's rate for single molecules is 7.4 times too slow."], "log10 of the calculated channels' forward rate per second at 200, 300 and 400 °C": {"ωB97M-V": [-13.9, -9.4, -6.3], "PBE0-D3(BJ)": [-14.8, -10.2, -6.9], "r²SCAN-D4": [-15.2, -10.5, -7.2], "ωB97M(2)": [-14.9, -10.2, -7.0], "CCSD(T)": [-14.4, -9.8, -6.7]}}}}, "simulated_growth": {"about": "Simulated every 25 °C. Growth is the metal's atoms a nm² in the last cycle, and counts from 0.15. It's unlimited, as in chemical vapour deposition, if it's over 30 or if a dose of the precursor by itself still deposits over a quarter as much after 200 to 1,900 s of it, on the shared steps, which lack any traps or routes that this cycle's add. That deposit may then still be changing, by tenfold or more. What one reactant deposits otherwise is named at about that share, and etching is a net loss of the metal. Such rates assume an endless supply of gas. Self-limited growth needn't be saturated, since the cycle may clear the residues that stop a reactant by itself. A window is where growth is self-limited, the metal's share of the deposit is within 9 at.% of the film's, the precursor doesn't go on depositing with its residues, and no foreign solid is named. One is named only if it's favoured at the end of every dose (in unlimited growth, of the precursor's), among the elements and the incomplete set of compounds, nearly all binary, that were calculated. The face also has to hold over one atom a nm² of each of its foreign elements, even if only in whole ligands, so a solid may be favoured within a window too. Of several, the one that gains most for each of its atoms is named, though another may be more stable. Where the cycles swing, and no solid passes that test in all of them, one that passes it in over half of them is named. All four functionals put every checked deposition from a halide, a carbonyl or RuO4 too far uphill, by about half of its enthalpy's mean size, so a lack of growth, or etching, may be false even where they agree.", "doubt": "MoCl3 leaves as fast as its vapour pressure in the model allows at 350 to 400 °C in rev-vdW-DF2; 350 to 425 °C in r²SCAN+rVV10; 375 to 425 °C in optB88-vdW. That rate is an upper bound, and the pressure can be several powers of ten off, so any etching, onset or end of growth there is unsure. At 300 °C in RPBE the cycles don't settle, but swing, and their mean is given. Such swings need the model's uniform layer, and may not be real.", "rev-vdW-DF2": {"outcomes": {"50 to 300 °C": "no growth of Mo5Si3", "325 to 400 °C": "self-limited growth, off the film's composition", "425 to 650 °C": "self-limited growth, off the film's composition; a dose converts or removes nearly all of the main solid within reach, so the amounts may depend on that assumed depth"}, "°C": [100, 150, 200, 250, 300, 350, 400], "Mo in a cycle": [0, 0, 0, 0, 0.0073, 3.4, 6.0], "Si in a cycle": [0, 0, 0, 0, 0.015, 6.9, 12], "Mo from the precursor alone": [0, 0, 0, 0, 0.0057, 0, 0], "at_300_°C_where_the_cycles_give_no_growth": {"left_on_each_nm2": {"Si*": 18, "MoCl3*": 3.0}, "most_limiting_step": "MoCl* → Mo* + Cl*, in the dose and purge of MoCl4. Its barrier on the bare face is 1.43 eV. Made ten times faster both ways, it raises the growth a few cycles later from 0.0073 to 0.2, the most of 12 tried that pile up no residue. Over the last 20 of 200 more cycles the mean growth is 0.2 with that haste, and 0.0073 without. It makes a bare adatom, which real growth may not need."}}, "r²SCAN+rVV10": {"outcomes": {"50 to 350 °C": "no growth of Mo5Si3", "375 to 475 °C": "self-limited growth, off the film's composition", "500 to 650 °C": "self-limited growth, off the film's composition; a dose converts or removes nearly all of the main solid within reach, so the amounts may depend on that assumed depth"}, "°C": [100, 150, 200, 250, 300, 350, 400], "Mo in a cycle": [0, 0, 0, 0, 0, 0.0056, 1.5], "Si in a cycle": [0, 0, 0, 0, 0, 0.011, 3.0], "Mo from the precursor alone": [0, 0, 0, 0, 0, 0, 0], "at_350_°C_where_the_cycles_give_no_growth": {"left_on_each_nm2": {"Si*": 18, "MoCl3*": 3.0}, "most_limiting_step": "MoCl* → Mo* + Cl*, in the dose and purge of SiH4. Its barrier on the bare face is 1.49 eV. Made ten times faster both ways, it raises the growth a few cycles later from 0.0056 to 0.28, the most of 14 tried that pile up no residue. Over the last 20 of 200 more cycles the mean growth is 0.28 with that haste, and 0.0056 without. It makes a bare adatom, which real growth may not need."}}, "optB88-vdW": {"outcomes": {"50 to 300 °C": "no growth of Mo5Si3", "325 to 375 °C": "self-limited growth, off the film's composition", "400 to 650 °C": "self-limited growth, off the film's composition; a dose converts or removes nearly all of the main solid within reach, so the amounts may depend on that assumed depth"}, "°C": [100, 150, 200, 250, 300, 350, 400], "Mo in a cycle": [0, 0, 0, 0, 0.015, 0.96, 9.2], "Si in a cycle": [0, 0, 0, 0, 0.031, 1.9, 18], "Mo from the precursor alone": [0, 0, 0, 0, 0, 0, 0], "at_300_°C_where_the_cycles_give_no_growth": {"left_on_each_nm2": {"Si*": 18, "MoCl3*": 3.0}, "most_limiting_step": "MoCl* → Mo* + Cl*, in the dose and purge of MoCl4. Its barrier on the bare face is 1.47 eV. Made ten times faster both ways, it raises the growth a few cycles later from 0.015 to 0.15, the most of 12 tried that pile up no residue. Over the last 20 of 200 more cycles the mean growth is 0.15 with that haste, and 0.015 without. It makes a bare adatom, which real growth may not need."}}, "RPBE": {"outcomes": {"50 to 275 °C": "no growth of Mo5Si3", "300 to 325 °C": "self-limited growth, off the film's composition", "350 to 525 °C": "self-limited growth, off the film's composition; a dose converts or removes nearly all of the main solid within reach, so the amounts may depend on that assumed depth", "550 to 650 °C": "etching; a dose converts or removes nearly all of the main solid within reach, so the amounts may depend on that assumed depth"}, "°C": [100, 150, 200, 250, 300, 350, 400], "Mo in a cycle": [0, 0, 0, 0.0077, 1.0, 2.9, 3.1], "Si in a cycle": [0, 0, 0, 0.015, 2.0, 5.8, 6.1], "Mo from the precursor alone": [0, 0, 0, 0, 0, 0, -0.093], "where_the_layer_swings_from_cycle_to_cycle_so_that_the_last_ones'_mean_is_given": "300 °C", "at_275_°C_where_the_cycles_give_no_growth": {"left_on_each_nm2": {"Si*": 18, "MoCl3*": 1.8, "MoCl*": 1.2, "Cl*": 0.55}, "most_limiting_step": "MoCl* → Mo* + Cl*, in the dose and purge of SiH4. Its barrier on the bare face is 1.59 eV. Made ten times faster both ways, it raises the growth a few cycles later from 0.076 to 0.6, the most of 13 tried that pile up no residue. Over the last 20 of 200 more cycles the mean growth is 0.6 with that haste, and 0.076 without. It makes a bare adatom, which real growth may not need."}}, "rev-vdW-DF2, if every adsorbate crowds every other": {"50 to 125 °C": "no growth of Mo5Si3, with solid MoCl2 favoured", "150 to 250 °C": "no growth of Mo5Si3", "275 to 300 °C": "self-limited growth, off the film's composition", "325 °C": "no growth of Mo5Si3", "350 to 550 °C": "self-limited growth, off the film's composition", "575 to 650 °C": "self-limited growth, off the film's composition; a dose converts or removes nearly all of the main solid within reach, so the amounts may depend on that assumed depth"}, "rev-vdW-DF2, if a metal atom can join or leave the film with one halogen, as at a kink": {"50 to 200 °C": "no growth of Mo5Si3", "225 to 375 °C": "self-limited growth, off the film's composition", "400 to 650 °C": "self-limited growth, off the film's composition; a dose converts or removes nearly all of the main solid within reach, so the amounts may depend on that assumed depth"}}, "one_simulated_cycle": {"about": "Cycle 4 of rev-vdW-DF2's simulation at 375 °C, on each nm². Only the largest amounts are given.", "doses": [{"dose": "MoCl4", "gases_given_off_less_taken_up": {"SiCl2(g)": 7.0, "MoCl4(g)": -6.1, "MoCl3(g)": 1.0}, "left_after_its_purge": {"MoCl3*": 3.0, "SiCl2*": 2.9, "SiCl*": 0.086}, "change_in_solids": {"MoSi2(s)": 2.8, "Mo5Si3(s)": 0.36}}, {"dose": "SiH4", "gases_given_off_less_taken_up": {"H2(g)": 40, "SiH4(g)": -21, "SiCl2(g)": 1.9, "SiH2Cl2(g)": 1.7, "SiH3Cl(g)": 0.014}, "left_after_its_purge": {"Si*": 17, "MoCl3*": 2.0, "MoCl2*": 0.53, "Cl*": 0.46}, "change_in_solids": {"MoSi2(s)": 2.2, "Mo5Si3(s)": -0.36}}]}, "simulated_window_up_to_400_°C": {"rev-vdW-DF2": "none", "r²SCAN+rVV10": "none", "optB88-vdW": "none", "RPBE": "none", "agreement": "No functional has one.", "rev-vdW-DF2, if every adsorbate crowds every other": "none", "rev-vdW-DF2, if a metal atom can join or leave the film with one halogen, as at a kink": "none", "self-limited growth, without the window's other conditions": {"rev-vdW-DF2": "325 to 400 °C", "r²SCAN+rVV10": "375 to 400 °C", "optB88-vdW": "325 to 400 °C", "RPBE": "300 to 400 °C"}}}